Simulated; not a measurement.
{"formula": "Ra3CaF8", "space_group": "I4/mmm", "property": "relaxed structure and formation energy", "method": {"name": "r²SCAN", "program": "dft", "known_error": "On oxides and halides in our tests, it missed measured formation enthalpies by 0.07 eV per atom and volumes by 1% on average."}, "notes": ["A learned potential took the relaxation's first steps, and DFT finished it. No distortion of lower symmetry was looked for, except any that an order of spins or orbitals brings, so the crystal may be unstable against one.", "The values with spin–orbit coupling rest on a further run, with no atom moved. All the others leave it out.", "The hull is built from a list of measured and predicted phases of these elements, in the same method. Most of those were relaxed by a learned potential and then loosely by DFT, which in a few left the potential's cell as it was.", "A label such as Ra1 counts that element's sites, in the structure's order.", "The formation energy is relative to bcc Ra, fcc Ca and F₂ molecules.", "Our list of phases has no other structure of this formula, so none was compared.", "Nearly all the compounds of Ra from which the hull is built are copies of like elements' compounds, so a missing competing phase is likelier than usual.", "Radium has no stable isotope, so this crystal is radioactive.", "The gap of a halide in r²SCAN is typically 25 to 35% too narrow, by our tests.", "With spin–orbit coupling a gap in r²SCAN is usually too narrow, so it needn't be nearer the real one than the gap without."], "structure": {"cell": {"a": 6.169, "c": 12.247}, "sites": [["Ra", "2a", 0, 0, 0], ["Ra", "4d", 0, 0.5, 0.25], ["Ca", "2b", 0, 0, 0.5], ["F", "16m", 0.2302, 0.2302, 0.3838]], "relaxed_in": "r²SCAN", "before_relaxation": {"source": "a guess, made by putting other elements into another crystal's structure, with its cell estimated from like compounds, by learned potentials and a fit to DFT's volumes", "space_group": "I4/mmm", "cell": {"a": 6.136, "c": 12.238}, "sites": [["Ra", "2a", 0, 0, 0], ["Ra", "4d", 0, 0.5, 0.25], ["Ca", "2b", 0, 0, 0.5], ["F", "16m", 0.23, 0.23, 0.3847]]}}, "values": {"formation_energy_eV_per_atom": -4.061, "energy_above_hull_meV_per_atom": 54, "cohesive_energy_eV_per_atom": 5.19, "band_gap_eV": 6.4, "gap_is_direct": false, "least_direct_gap_eV": 6.6, "density_g_per_cm3": 6.2, "volume_Å3_per_atom": 19.42, "magnetic_order": "none", "formation_energy_with_spin_orbit_eV_per_atom": -4.06, "band_gap_with_spin_orbit_eV": 6.28, "least_direct_gap_with_spin_orbit_eV": 6.4, "dimensions_of_bonding": 3, "is_polar": false, "nearest_neighbours_Å": {"Ca–F": 2.46, "Ra–F": 2.73}, "neighbours": {"Ra1": "8 F at 2.75 Å [RaF₈ cube]", "Ra2": "8 F at 2.73 Å [RaF₈ cube]", "Ca": "8 F at 2.46 Å [CaF₈ cube]", "F": "1 Ca at 2.46 Å and 3 Ra (2 at 2.73 and 1 at 2.75 Å)"}, "lowest_mixture_of_other_formulas": [{"formula": "RaF2", "space_group": "Fm-3m", "share_of_atoms": 0.75, "formation_energy_eV_per_atom": -4.072}, {"formula": "CaF2", "space_group": "Fm-3m", "share_of_atoms": 0.25, "formation_energy_eV_per_atom": -4.245, "structure_is_from": "the Materials Project"}], "energy_above_that_mixture_meV_per_atom": 54}, "notes_on_the_results": {"notes": ["Through its 8 F, each Ra shares edges with 8 Ra and 4 Ca. Through its 8 F, Ca shares edges with 12 Ra.", "The relaxed crystal is itself among the listed phases, one built by analogy with a form of Ba₃CaF₈.", "No moments survive from a start with parallel spins.", "The band gap is indirect, from a point near k = (0.4, 0, 0) to Γ. The least direct gap lies at Γ. Here k is in the reciprocal axes of the conventional cell."]}, "run_times": {"relaxation_and_ground_state": ["The learned potential PET-MAD, first guess at the structure, which DFT may not use (12 atoms): 9 s on 4 vCPUs (AMD EPYC).", "r²SCAN single point, 3 runs (12 atoms): from 14 s (32 k-points) to 41 s (36 k-points, spin-polarised) on 4 vCPUs (Intel Xeon), summing to 87 s.", "r²SCAN relaxation (12 atoms, 36 k-points, 6 steps): 67 s on 4 vCPUs (Intel Xeon).", "r²SCAN single point with band energies, 3 runs (12 atoms, 36 k-points): from 14 s (bands at 21 k-points) to 32 s (bands at 50 k-points) on 4 vCPUs (Intel Xeon), summing to 61 s.", "r²SCAN+SOC single point with band energies, 2 runs (12 atoms, 32 k-points): 47 s (bands at 9 k-points) and 61 s (with a search for the band edges over many further k-points) on 16 vCPUs.", "Together these used 44 vCPU-minutes."]}}